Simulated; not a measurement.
{"formula": "SrPdAuSn2", "space_group": "P4/nmm", "property": "Mössbauer parameters", "of": {"nucleus": "119Sn"}, "method": {"name": "r²SCAN", "program": "dft", "known_error": "In our tests its isomer shifts missed 27 measured ones by 0.12 mm/s on average, and its splittings were typically a quarter off, and too large for tin(II)."}, "notes": ["The parameters are for atoms at rest. Velocities are for the γ ray of 23.87 keV. The splitting has the sign of eQVzz, for the excited level's tabulated quadrupole moment Q of −132 mb (Stone, IAEA, INDC(NDS)-0833, 2021). A site's number counts its element's sites in the structure's order.", "The isomer shift is against CaSnO₃ or SnO₂, from the density at the nucleus by a straight line that is fitted to the measured shifts of 27 sites. How well it ranks similar crystals hasn't been tested.", "Spin–orbit coupling is left out, which can move the gradients at and beside Au and Sn. In our tests it moved some heavy elements' by next to nothing, and Bi's in Bi₂Se₃ by over half."], "values": {"sites": {"Sn1": {"isomer_shift_mm_per_s": 1.87, "quadrupole_splitting_mm_per_s": 0.81, "Vzz_1e21_V_per_m2": -9.83, "asymmetry": 0, "Vzz_axis": "along c"}, "Sn2": {"isomer_shift_mm_per_s": 1.93, "quadrupole_splitting_mm_per_s": 0.02}}, "mean_isomer_shift_mm_per_s": 1.9}, "structure": {"origin_choice": 2, "cell": {"a": 4.722, "c": 10.806}, "sites": [["Sr", "2c", 0.25, 0.25, 0.2444], ["Pd", "2c", 0.25, 0.25, 0.6211], ["Au", "2a", 0.75, 0.25, 0], ["Sn", "2b", 0.75, 0.25, 0.5], ["Sn", "2c", 0.25, 0.25, 0.864]], "relaxed_in": "r²SCAN", "starting_structure": "a calculated one from the Open Quantum Materials Database"}, "ground_state": {"method": "r²SCAN", "program": "dft", "energy_above_hull_meV_per_atom": 22, "magnetic_order": "none"}, "notes_on_the_results": {"notes": ["At Sn2, a coarser mesh of k-points changes the quadrupole splitting by 0.01 mm/s.", "So its gradient, in 10²¹ V/m², isn't given as a value: Vzz = −0.198 along c (towards a neighbouring Pd) and η = 0.", "By Löwdin's projections, Sn1's valence shell holds 1.39 s and 2.72 p electrons, of which the p orbital along the axis of Vzz holds 1.02 electrons, and the two across it 0.85 each on average; Sn2's valence shell holds 1.46 s and 2.97 p electrons, of which the p orbital along the axis of Vzz holds 0.94 electrons, and the two across it 1.01 each on average. These counts move charge from anions to cations, so they compare only between sites with like neighbours, and to about 0.03 electron. In our tests an imbalance of under 0.2 electron followed the gradient poorly. In a few test crystals an s electron was worth about +3.6 mm/s of shift, and a p electron −0.4."]}, "run_times": {"this_property": ["r²SCAN single point with electric field gradients (10 atoms, 1,620 k-points): 18 s on 16 vCPUs (AMD EPYC).", "r²SCAN single point with electric field gradients (10 atoms, 768 k-points): 32 s on 4 vCPUs (AMD EPYC).", "r²SCAN single point (10 atoms, 384 k-points): 32 s on 4 vCPUs (AMD EPYC).", "Together these used 9.1 vCPU-minutes."]}}